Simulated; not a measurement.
{"formula": "Co3Pt", "space_group": "C2/m", "property": "Bader charges", "method": {"name": "r²SCAN, with Bader's analysis of the density", "program": "our DFT code", "known_error": "In our tests on over 100 crystals, our DFT code's and VASP's mean charges of an element differed by 0.01 e in the median, and by about 0.3 e at most, in perchlorates, where our DFT code's match a calculation with all the electrons."}, "notes": ["A Bader charge is not an oxidation state: in a salt it's usually smaller, and in an alloy it also counts how the atoms share the space.", "Our own script averages the atoms' charges, and gives any maximum of the density on a bond between two like atoms of a non-metal or metalloid to those atoms.", "Electrons between the atoms, as in an electride, count as an atom's unless the density has a maximum there.", "The values leave out spin–orbit coupling.", "The remaining notes are on the crystal's structure and ground state.", "r²SCAN puts the magnetic metals Cr, Fe and Co too low in energy beside many of their compounds, so one that has been made can seem unstable, most of all where that element is among its competing phases.", "r²SCAN can give a metal moments that are too large, or that the real one lacks, and can choose the wrong order."], "caution": "The crystal's structure or ground state is in some doubt; see the notes after the results.", "structure": {"cell": {"a": 8.483, "b": 2.639, "c": 4.44, "beta": 102.33}, "sites": [["Co", "2a", 0, 0, 0], ["Co", "4i", 0.2555, 0, 0.7737], ["Pt", "2d", 0, 0.5, 0.5]], "relaxed_in": "r²SCAN", "starting_structure": "a calculated one from the Alexandria database"}, "values": {"mean_charges_e": {"Co": 0.25, "Pt": -0.76}, "mean_basin_volumes_Å3": {"Co": 10.6, "Pt": 16.8}}, "ground_state": {"method": "r²SCAN", "program": "our DFT code", "energy_above_hull_meV_per_atom": 87, "magnetic_order": "ferromagnetic"}, "notes_on_the_results": {"notes": ["The remaining notes are on the crystal's structure and ground state.", "The crystal lies 87 meV per atom above another structure of this formula, one from the Materials Project in space group P6_3/mmc."]}, "run_times": {"this_property": ["Our DFT code, r²SCAN single point with Bader charges (4 atoms, 4,500 k-points, spin-polarised): 83 s on 16 vCPUs (Intel Xeon)."]}}